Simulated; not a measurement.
{"fragment": "SiHI2", "formula": "SiHI2", "covered_by": "CO*, 12 in the cell, or 9.6 a nm²", "face": "tetragonal WSi₂(112)", "about": "Part of a network of reactions for the thermal atomic layer deposition of WSi2 on itself. The slab was cut from the crystal at rev-vdW-DF2's lattice (a = 3.226, c = 7.858 Å), and is 8.4 Å thick, with its lowest 57% of atoms held and Si outermost. In rev-vdW-DF2 it had the lowest surface energy of 19 endings of 9 low-index faces that aren't polar, each in its smallest cell, at chemical potentials midway between those of the film's equilibria with its two neighbouring solids. In rev-vdW-DF2's tests of this slab with Cl, CO and an adatom, a finer k-mesh than the energies' moved an energy of adsorption by up to 0.005 eV (0.3%), a wider cell (where the site was the same) by 0.04 eV (2.4%), and more held layers by 0.09 eV (5.5%), where the percentages are of those energies' mean size. Its outer atoms shift off their symmetric places, in patterns that lie within 0.02 eV a cell of one another. The film is taken to be this form of the crystal, though it may grow in another, or be amorphous.", "method": "Plane-wave PAW DFT in our DFT code. rev-vdW-DF2 made the structures and vibrations, from starts that learned potentials proposed, and r²SCAN+rVV10, optB88-vdW and RPBE are single points on those structures. optB88-vdW is close kin to rev-vdW-DF2, so their agreement shows little. RPBE has no dispersion, so it binds large fragments too weakly, to the slab and to each other. A star marks what is adsorbed. Energies are electronic, with no zero-point energy unless they say so. PET-MAD ran with D3 dispersion. The slab is W24Si60, with its lowest 48 atoms held, in a cell of 1.24 nm² by 27.5 Å, with a dipole correction. Its k-mesh is 2×2 shifted for structures and 3×3 for energies, which are extrapolated from a Gaussian smearing of 0.2 eV. Each energy had a search for lower electronic states. rev-vdW-DF2's also tested for a magnet, and the other methods have spin only where it found one. In a bond or a structure the slab's atoms are marked (s) and the layer's (l), and z is from the slab's highest atom under the layer alone. Atoms count as bonded within 1.22 times the sum of their covalent radii plus 0.1 Å, and hollows of different stacking aren't told apart. Wavenumbers are with the slab held still, so by the reduced mass the stretch of a bond to one of its atoms is too low, by up to about half where that atom is much the lighter. The layer is held still too, so the stretch of a heavy atom's bond to one of its light atoms can be several times too low. The layer's copies are spectators, and whatever the equation names is added to them. Every structure has that same count, which stay whole on the slab but are arranged anew, and its energy is taken against the layer alone, as its own search arranged it, which needn't be the lowest way. What is added can squeeze the spectators into the rest of a small cell, which can cost more than on a wide face at this coverage. Only a metal atom that is added, bare or in a complex, may bond to spectators, and not if one of its ligands is their like. Any other bond to one counts as another species, and so as another step. Whether such a layer would form, or last at a process's temperature, isn't tested here.", "the_layer_alone_in_rev-vdW-DF2": {"copies_by_their_bonds": {"C to 2 Si": 5, "C to 1 W": 3, "C to 1 Si and 1 W": 3, "C to 1 Si": 1}, "it_rebuilds_the_face": "It moves atoms of the slab by up to about 1.7 Å."}, "known_errors": ["Against 9 binding energies of H, O and small molecules on Ru, Rh and Ir, derived from measurements, the mean absolute error was 0.33 eV (29% of the mean size) in rev-vdW-DF2, 0.49 (43%) in r²SCAN+rVV10, 0.33 (29%) in optB88-vdW and 0.29 (25%) in RPBE. In rev-vdW-DF2, all of them were too strong. RPBE's error is mostly that of NH₃ and two alkanes, which it binds too weakly or not at all. In rev-vdW-DF2, 7 differences between them of over 0.2 eV (0.61 on average) were 25% off, and 100% had the right sign. So rev-vdW-DF2 missed our pass mark (0.2 eV and 25%, with differences under 50% off and 85% right in sign). Trends between faces are barely tested. No measured case had a halogen, a precursor or a large ligand, or was on Mo or a compound.", "That check is of clean faces. Among spectators only two values were checked, water's binding among O on Ru and CO's barrier to burning among O on Rh (with 0.44 of a layer, against the measured 0.5), and the mean absolute error was 0.18 eV (20% of the mean size) in rev-vdW-DF2, 0.33 (37%) in r²SCAN+rVV10, 0.18 (21%) in optB88-vdW and 0.27 (30%) in RPBE. These are too few for a pass.", "A lower arrangement may exist. A fragment that is no step's reactant has seldom had such a start.", "Of 161 random states and tops on covered faces, a search twice as long from another seed found one lower by over 0.1 eV for 29 (18%), by 1.12 eV at most, and only a higher one for 25. It found one for 1 of the 2 that had none.", "In 14 random cases with no spin in the narrower cells, VASP's r²SCAN+rVV10 gave the saddles' heights over their two ends within 0.008 eV of this program's on average (1.0% of their mean size), and 0.04 eV at worst."], "search": "The learned potential PET-MAD relaxed 124 starts, and then 64 changes to the lowest. Some were set aside, as two spectators came within bonding distance (50 starts); it bonded to a spectator (31 starts); one of the slab's atoms left its site (10 starts); it broke up (1 start); a spectator rose out of contact with the slab (1 start). Another learned potential relaxed the lowest again. DFT relaxed 3 of the proposed structures.", "reaction": "2 HI(g) + SiH4(g) → SiHI2* + 2.5 H2(g)", "its_energy_eV": {"covered": {"r²SCAN+rVV10": -1.87, "optB88-vdW": -1.82, "RPBE": -0.28, "signs": "agree"}, "clean": {"rev-vdW-DF2": -2.7, "r²SCAN+rVV10": -2.84, "optB88-vdW": -2.8, "RPBE": -1.79}}, "rise_from_the_clean_face_eV": {"r²SCAN+rVV10": 0.97, "optB88-vdW": 0.98, "RPBE": 1.51, "signs": "agree"}, "in_rev-vdW-DF2": {"bonded": "Si to 1 Si", "bonded_on_the_clean_face": "Si to 1 Si", "bonds_to_the_slab_Å": {"Si2–Si(s)": [2.4]}, "own_bonds_Å": {"I1–Si2": 2.51, "Si2–H3": 1.49, "Si2–I4": 2.45}, "bader_charge_e": 0.13, "bader_charges_e": {"I1": -0.37, "Si2": 1.5, "H3": -0.59, "I4": -0.41}, "work_function_eV": {"the_layer_alone": 5.58, "with_it": 5.33}, "wavenumbers_cm-1": "29 34 57 60 66 98 223 335 377 651 688 2173", "to_the_nearest_spectators_Å": ["H3–O(l) 2.32", "Si2–O(l) 3.33", "I1–O(l) 3.38"], "structure_Å": "I1 0.00 0.00 2.57; Si2 2.43 -0.05 1.95; H3 2.82 1.39 1.91; I4 3.61 -1.04 3.85; Si(s) 2.70 -0.72 -0.35; O(l) 3.98 3.39 1.74; O(l) 2.29 -3.34 1.51; O(l) 0.62 3.05 1.24"}, "doubts": ["Some of these results are doubtful; see the notes after them."], "notes_on_the_results": {"doubts": ["SiHI2*, with the layer, moves an atom of the slab by about 2.08 Å, so it doesn't simply lie on the face as that was cut.", "In rev-vdW-DF2 1 of 3 starts of SiHI2* didn't stay as they were. The lowest of those bonded to a spectator, or changed or pushed off one, 0.62 eV above the given state.", "In rev-vdW-DF2 2 of 5 starts of SiHI2* on the clean face didn't stay as they were. The lowest of those became SiI2* + H*, 0.41 eV below the given state, which may be short-lived.", "The layer itself may not last. In rev-vdW-DF2 a structure of it in which one of the slab's atoms left its site lay 1.03 eV lower, and was set aside."]}, "run_times": ["a search for a fragment's layers with the learned potential PET-MAD (140 atoms): 8,206 s on 16 vCPUs (AMD EPYC).", "anneals by molecular dynamics, and relaxations with a learned potential, and not DFT (108 atoms): 87 s on one shared H100.", "relaxations with a learned potential, and not DFT, 2 runs (108 to 112 atoms): 2 to 5 s each on one shared H100.", "rev-vdW-DF2 relaxation of a slab in our DFT code, 8 runs (108 to 112 atoms): 172 to 2,243 s each on 16 vCPUs (AMD EPYC, Intel Xeon).", "rev-vdW-DF2 single point on a slab in our DFT code, with a search for lower electronic states, 6 runs (108 to 112 atoms): 23 to 739 s each on 16 vCPUs (AMD EPYC, Intel Xeon).", "a search for a fragment's poses with the learned potential PET-MAD (88 atoms): 400 s on 16 vCPUs (Intel Xeon).", "a search for a fragment's poses among spectators with the learned potential PET-MAD (112 atoms): 854 s on 16 vCPUs (Intel Xeon).", "r²SCAN+rVV10 single point on a slab in our DFT code, with a search for lower electronic states, 3 runs (108 to 112 atoms): 117 to 482 s each on 16 vCPUs (AMD EPYC, Intel Xeon).", "optB88-vdW single point on a slab in our DFT code, with a search for lower electronic states, 3 runs (108 to 112 atoms): 63 to 73 s each on 16 vCPUs (AMD EPYC, Intel Xeon).", "RPBE single point on a slab in our DFT code, with a search for lower electronic states, 3 runs (108 to 112 atoms): 48 to 93 s each on 16 vCPUs (AMD EPYC, Intel Xeon).", "rev-vdW-DF2 force constants of an adsorbate by finite differences in our DFT code (112 atoms): 300 s on 16 vCPUs (Intel Xeon)."]}